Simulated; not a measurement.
{"formula": "TiNiSb", "space_group": "F-43m", "property": "magnetic ordering temperature, exchange couplings and magnons", "method": {"name": "r²SCAN linear response, with a classical Monte Carlo", "program": "The DFT code and UppASD 6.0.2"}, "notes": ["The spins are turned slightly, with all the electrons free to relax, and the energy is mapped on E = −Σ J e·e over pairs of unit vectors, so a positive J favours parallel spins.", "The Curie–Weiss temperature is much rougher than an ordering temperature, and can have the wrong sign where couplings compete.", "A coupling's neighbours are the number of such pairs that an atom of its first site has, on average.", "The values leave out spin–orbit coupling."], "caution": "Some of these results are doubtful; see the notes after them.", "structure": {"cell": {"a": 5.917}, "sites": [["Ti", "4a", 0, 0, 0], ["Ni", "4c", 0.25, 0.25, 0.25], ["Sb", "4b", 0.5, 0.5, 0.5]], "relaxed_in": "r²SCAN", "starting_structure": "a measured one from the Crystallography Open Database"}, "values": {"neel_temperature_K": 65, "mean_field_temperature_K": 82, "curie_weiss_temperature_K": -20, "model_keeps_the_order": true, "magnon_bandwidth_meV": 89, "fastest_magnon_speed_km_per_s": 48, "slowest_magnon_speed_km_per_s": 28, "mean_spins_with_what_they_induce_μB": {"Ti": 0.59}, "chief_couplings": [{"pair": "Ti–Ti", "distance_Å": 4.18, "neighbours": 6, "spins": "parallel", "J_meV": -0.17}, {"pair": "Ti–Ti", "distance_Å": 4.18, "neighbours": 6, "spins": "opposed", "J_meV": -0.11}, {"pair": "Ti–Ti", "distance_Å": 5.92, "neighbours": 6, "spins": "opposed", "J_meV": -2.54}, {"pair": "Ti–Ti", "distance_Å": 7.25, "neighbours": 6, "spins": "parallel", "J_meV": 0.28}, {"pair": "Ti–Ti", "distance_Å": 7.25, "neighbours": 18, "spins": "67% opposed", "J_meV": 0.0}, {"pair": "Ti–Ti", "distance_Å": 8.37, "neighbours": 6, "spins": "parallel", "J_meV": 0.46}, {"pair": "Ti–Ti", "distance_Å": 8.37, "neighbours": 6, "spins": "parallel", "J_meV": 0.29}, {"pair": "Ti–Ti", "distance_Å": 9.36, "neighbours": 24, "spins": "half opposed", "J_meV": 0.41}, {"pair": "Ti–Ti", "distance_Å": 11.07, "neighbours": 12, "spins": "parallel", "J_meV": -0.17}, {"pair": "Ti–Ti", "distance_Å": 11.07, "neighbours": 12, "spins": "opposed", "J_meV": -0.06}, {"pair": "Ti–Ti", "distance_Å": 11.07, "neighbours": 24, "spins": "half opposed", "J_meV": 0.0}]}, "ground_state": {"method": "r²SCAN", "program": "dft", "energy_above_hull_meV_per_atom": 52, "magnetic_order": "antiferromagnetic"}, "notes_on_the_results": {"notes": ["In this calculation it is a metal.", "All of one atom's couplings add up to: Ti +21.0 meV. In such a sum each counts as positive where it favours this order. The model fades them out between 12 and 24 Å, and each sum is of the faded ones, though the chief couplings are given whole. In the model, parallel spins lie 13 meV per spin above this order, with the structure held.", "In the model this order is stable against every small turn, so no spiral, canting or other order lies lower.", "Moments this small change their size as they turn, which the model leaves out, so the temperatures may be wrong by a factor of two or more. Couplings that oppose this order cancel 34% of those that favour it. The Monte Carlo's figure is sensitive to errors in that share.", "The magnons are from linear spin-wave theory without anisotropy. The higher magnons would be broadened by the electrons' spin flips. The model holds these small moments at a fixed size, so its magnons may be far off.", "The response is on a k-mesh of 864 points, with a smearing of 0.1 eV.", "A metal's distant couplings converge slowly. In our test on 142 metals of up to 16 atoms, by the force theorem, a k-mesh 1.5 times as fine, with the couplings faded out by 36 Å, changed the mean-field temperature by a median 1%. It changed those stiffnesses and magnon speeds that we would give as values by a median 3%, and one in ten by over 14%, and it reversed the order's stability against small turns in 9 of the metals.", "The remaining notes are on the crystal's structure and ground state.", "Learned potentials relaxed some other structures of this formula and put them higher, and DFT didn't calculate them, so one may still be lower.", "DFT often gives a metal weak moments that the real one lacks, so this one's may not be real."]}, "run_times": {"this_property": ["r²SCAN single point (6 atoms, 196 k-points, spin-polarised, light settings): 10 s on 4 vCPUs (AMD EPYC).", "r²SCAN single point with exchange couplings (6 atoms, 864 k-points, spin-polarised): 5.7 min on 8 vCPUs (Intel Xeon).", "UppASD, classical Heisenberg Monte Carlo temperature scan with the model's ground state and spin waves (2 spins and 1,060 couplings per cell, supercells of some thousands of spins): 8.4 min on 2 vCPUs (AMD EPYC).", "Together these used 63 vCPU-minutes."]}}